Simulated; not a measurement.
{"formula": "Ca5In4Ga", "space_group": "P4/mmm", "property": "optical response and colour of a metal", "method": {"name": "r²SCAN", "program": "dft", "known_error": "In our tests on 21 metals, its reflectance near 633 nm missed the measured one by 4 percentage points in the median, but by 19 to 28 in copper, TiN and AuAl₂, and in an earlier test by 38 in VN."}, "notes": ["The spectrum is that of independent particles, without local fields or spin–orbit coupling. The free electrons' damping isn't calculated, but taken as 0.1 eV. The transitions between bands are smeared by 0.1 eV, and their lifetimes, which would smooth peaks and dips, are left out.", "A reflectance is a flat surface's at normal incidence, and the colour is that of its mirror reflection in daylight. They and ε are means over polarisations. The film is free-standing and has that mean ε, and the sunlight is AM1.5G. The sphere is far smaller than the wavelength, and a value for a range is a mean over photon energy. The dip is the lowest clear local minimum from 390 to 750 nm, and its place is only rough.", "The lowest plasmon is taken as the first energy at which ε₁ rises through zero with an ε₂ under 2, or under 5 if that zero is sharp. The strongest peak of energy loss can lie far higher. Over 8 eV ε₁ often grazes zero, so the plasmon can be many eV wide, and another zero could have counted. Its energy hasn't been tested against measurement."], "values": {"unscreened_plasma_energy_of_free_electrons_eV": 6.1, "least_unscreened_plasma_energy_over_polarisations_eV": 6.04, "polarisation_of_plasmon_and_onset": "none, as they are those of the mean ε", "lowest_plasmon_eV": 10.91, "interband_onset_eV": null, "reflectance_percent": {"450 nm": 57, "550 nm": 59, "633 nm": 70, "650 nm": 70}, "permittivity_at_633_nm": {"ε1": -12, "ε2": 12}, "dip_in_reflectance": {"wavelength_nm": 500, "reflectance_percent": 48}, "interband_ε2": {"0.5 eV": 7.3, "0.75 eV": 10, "1 eV": 12, "1.25 eV": 17, "1.5 eV": 20, "2 eV": 10, "3 eV": 8.4, "5 eV": 5.1}, "plasmonic_quality_−ε1/ε2_at_633_nm": 1.0, "colour_CIELAB": {"L*": 82, "a*": 9, "b*": 4, "C*": 10}, "sunlight_absorbed_by_an_opaque_piece_percent": 32, "daylight_through_a_10_nm_film_percent": 40, "width_of_hyperbolic_range_eV": 0.0, "absorption_of_a_small_sphere_in_water_um2_per_um3": {"400 to 700 nm": 24, "700 to 1350 nm": 5.8}, "mean_interband_ε2_from_800_to_2500_nm": 13}, "structure": {"cell": {"a": 3.769, "c": 19.363}, "sites": [["Ca", "1a", 0, 0, 0], ["Ca", "2g", 0, 0, 0.2042], ["Ca", "2g", 0, 0, 0.4086], ["In", "2h", 0.5, 0.5, 0.1016], ["In", "2h", 0.5, 0.5, 0.3063], ["Ga", "1d", 0.5, 0.5, 0.5]], "relaxed_in": "r²SCAN", "starting_structure": "a calculated one from the Alexandria database"}, "ground_state": {"method": "r²SCAN", "program": "dft", "energy_above_hull_meV_per_atom": 19, "magnetic_order": "none"}, "notes_on_the_results": {"notes": ["The free electrons' plasma energy is 6.10 eV (6.1 across c and 6.0 along c). With the transitions between bands, the lowest plasmon lies at 10.91 eV, where the mean ε₁ rises through zero and ε₂, with the free electrons' part, is 0.39.", "Up to 8 eV, the mean ε₂ of the transitions between bands has local peaks of 20 at 1.4 eV, 12 at 2.6 eV, 5.1 at 5.0 eV and 2.4 at 7.4 eV. It is already over 1 at 0.3 eV, the lowest energy that is looked at, so no onset is given. A clear window, in which it stays under 1 just above the plasmon, is looked for only where the plasmon lies under 5 eV.", "Between 0.5 and 5 eV, a small sphere of it in water absorbs with its most prominent peak at 2.36 eV, where its cross-section for each volume is 31 μm² per μm³ and ε is −4.3 + 7.9i. By 5 eV that cross-section has risen further, to 92. The sphere's plasmon needs ε₁ near −3.5 and a small ε₂."]}, "run_times": {"this_property": ["r²SCAN single point with independent-particle optics (10 atoms, 256 k-points, 128-point k-mesh for the optics, 163 bands, k·p interpolation between the k-points): 2.0 min on 4 vCPUs (AMD EPYC)."]}}